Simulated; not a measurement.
{"material": "amorphous Zr₀.₈Sr₀.₂O₁.₈ on monolayer MoS₂", "family": "amorphous insulators on monolayer channels", "design": {"channel": "MoS2", "host": "Zr", "guest": "Sr", "share": 0.2, "nitrogen": 0}, "what": "one periodic stack of amorphous Zr₀.₈Sr₀.₂O₁.₈ and monolayer MoS₂, with two interfaces", "formula": "Mo12Sr8Zr32H8O76S24", "method": "A stack is periodic, with one perfect trigonal prismatic sheet of 12 formula units between the two faces of a film of the insulator. The film was melted and quenched alone by the learned potential PET-MAD, with every mass set to 25 u, and four hydrogens on each face, which extra anions balance (two H₂O in an oxide). Restraints kept it within 21 Å, the anions apart, and each hydrogen on an anion near its face. That potential, with D3's dispersion, laid the sheet on the film and set the stack's height. Then r²SCAN+rVV10 relaxed its atoms for up to about eight steps at Γ, and r²SCAN at one other k-point lined up the sheet and the film's middle by the potentials at their atoms. The insulator's edges are medians over 6 cells of the glass alone, which PET-MAD quenched and r²SCAN relaxed. They are from PBE0 with 1/ε∞ of exact exchange, in one snapshot of PET-MAD's zero-point and 300 K vibrations. The sheet is cut from the 2H crystal, as r²SCAN+rVV10 relaxes that. Its edges are the free sheet's in HSE06, each moved as spin–orbit coupling moves r²SCAN's. The code is our DFT code, but for the crystal, the spin–orbit shifts and the glass's ε∞, which are VASP's.", "check_against_measurements": {"summary": "This method failed its check, against 20 barriers for holes by photoemission on MoS₂ and WS₂ of one or more layers. A change of insulator was 1.31 eV off (root mean square), where 0.5 was allowed and predicting no change gives 1.28. The values were 1.0 eV off, and the worst, one each of TiO₂ and ZnO, 2.5 eV. Three changes of channel on silica were 0.95 eV off, against 0.57. Six conduction edges by internal photoemission were from 0.4 eV too low to 1.4 eV too high. These figures are from before hydrogen was tethered to the anions in the melt. The channel's gap, which the barrier for electrons subtracts, is unchecked, as are the density, the permittivity and the bonds.", "properties": {}}, "caveats": ["The barriers rest on the dipoles of the film's faces, which the potential and the assumed amount of hydrogen set, and the standard errors leave that out. The potential feels no long-range field, and nothing keeps a film unpolarised. So a stack's barriers are for the film's middle, between faces whose own can differ by 2 eV. An insulator that is grown on a sheet may meet it quite differently, and its screening of the sheet's gap isn't included.", "A stack has a gap if r²SCAN gives it over 0.3 eV at its one k-point. The others are averaged in, and the mean is unsound if they are the majority.", "By our own rule, a cell is partly crystallised if its cations' strongest Bragg peak is over half a perfect crystal's. Glassy ones have 0.15 to 0.4 of it, and some lie between.", "The hybrid's gaps of these glasses can miss those of real films by about 2 eV either way. Silica's is 9.9 eV against a measured 8.9 (Afanas'ev and Stesmans, 2000).", "The quick quench leaves defects in some films, such as molecules of water, or silicon with under four anions."], "against_photoemission": "This very pair wasn't compared. In the check's ZrO₂ on monolayer MoS₂, the barrier for holes is 1.51 eV below one group's measured value. In the check's ZrO₂ on multilayer MoS₂, the barrier for holes is 0.23 eV above one group's measured value. Those two groups' measurements conflict by about 1.7 eV, once the calculated change with thickness is allowed for. This design may miss by another amount.", "this_stack": {"electron_barrier_ev": 2.727, "hole_barrier_ev": 1.009, "r2scan_gap_at_one_k_point_ev": 1.433}, "mean_of_all_stacks": {"electron_barrier_ev": 2.738, "hole_barrier_ev": 1.001, "percent_with_a_gap": 100.0}, "partly_crystallised": false, "strongest_bragg_peak_of_the_cations": 0.23, "closest_pair_across_without_hydrogen": {"atoms": "S–O", "angstrom": 3.12}, "hydrogens_on_no_anion": 0, "oxygens_with_two_or_more_hydrogens": 1, "quench_ps": 14.4, "structure_from_learned_potential": {"lattice_angstrom": [[11.0, 0.0, 0.0], [-5.5, 9.526, 0.0], [0.0, 0.0, 27.651]], "sites_fractional": [["Mo", 0.1652, 0.6602, 0.0568], ["S", 0.8332, 0.3279, 0.0003], ["S", 0.8332, 0.328, 0.1127], ["Mo", 0.3326, 0.9938, 0.0566], ["S", 0.9992, 0.6612, 0.0005], ["S", 0.9985, 0.6609, 0.113], ["Mo", 0.1654, 0.1618, 0.0565], ["S", 0.8316, 0.8266, 0.001], ["S", 0.832, 0.8273, 0.113], ["Mo", 0.3324, 0.4945, 0.0564], ["S", 0.999, 0.161, 0.0004], ["S", 0.9997, 0.1617, 0.1128], ["Mo", 0.5001, 0.8271, 0.0569], ["S", 0.1658, 0.4945, 0.0004], ["S", 0.1658, 0.4939, 0.1128], ["Mo", 0.4989, 0.328, 0.0562], ["S", 0.165, 0.994, 0.0011], ["S", 0.1654, 0.9949, 0.1124], ["Mo", 0.6651, 0.6604, 0.0567], ["S", 0.3317, 0.3277, 0.0001], ["S", 0.3323, 0.3282, 0.1125], ["Mo", 0.8327, 0.9941, 0.0567], ["S", 0.4993, 0.6611, 0.0005], ["S", 0.4987, 0.6603, 0.1129], ["Mo", 0.6663, 0.1608, 0.0564], ["S", 0.3337, 0.8267, 0.0013], ["S", 0.3326, 0.8277, 0.1129], ["Mo", 0.8325, 0.4943, 0.0565], ["S", 0.499, 0.1606, 0.0002], ["S", 0.4985, 0.1613, 0.1122], ["Mo", 0.9978, 0.8265, 0.0568], ["S", 0.6661, 0.4948, 0.0002], ["S", 0.6653, 0.494, 0.1127], ["Mo", 0.9995, 0.3277, 0.0565], ["S", 0.666, 0.9936, 0.0005], ["S", 0.6662, 0.9947, 0.113], ["Zr", 0.4075, 0.6489, 0.6046], ["Zr", 0.9174, 0.3977, 0.632], ["O", 0.5749, 0.5977, 0.5797], ["O", 0.8825, 0.983, 0.6916], ["O", 0.8331, 0.2265, 0.4942], ["O", 0.7042, 0.2357, 0.5953], ["O", 0.8482, 0.204, 0.663], ["O", 0.6225, 0.9491, 0.6949], ["O", 0.6404, 0.703, 0.4292], ["Zr", 0.4319, 0.6732, 0.4657], ["O", 0.0152, 0.1263, 0.7836], ["O", 0.0777, 0.7057, 0.7901], ["O", 0.5268, 0.9058, 0.8162], ["Zr", 0.5095, 0.5696, 0.7668], ["O", 0.2918, 0.7401, 0.591], ["Zr", 0.6625, 0.0094, 0.4926], ["O", 0.1287, 0.672, 0.6993], ["O", 0.6721, 0.0889, 0.4205], ["O", 0.5846, 0.797, 0.5174], ["Zr", 0.8978, 0.1854, 0.4217], ["Zr", 0.6826, 0.0475, 0.6262], ["O", 0.3439, 0.4413, 0.6231], ["Zr", 0.6778, 0.5502, 0.4602], ["O", 0.6395, 0.2459, 0.2203], ["O", 0.7395, 0.3985, 0.3215], ["O", 0.6542, 0.7726, 0.7604], ["O", 0.2028, 0.0169, 0.802], ["O", 0.152, 0.8694, 0.6351], ["O", 0.8052, 0.7511, 0.6311], ["O", 0.4318, 0.1323, 0.4177], ["Zr", 0.1622, 0.8859, 0.7482], ["O", 0.8557, 0.526, 0.5893], ["O", 0.1162, 0.4672, 0.6436], ["O", 0.2829, 0.27, 0.8429], ["Sr", 0.0715, 0.7353, 0.5522], ["O", 0.8649, 0.3503, 0.3978], ["O", 0.3714, 0.6815, 0.6751], ["O", 0.9252, 0.9339, 0.8868], ["Zr", 0.5663, 0.6437, 0.3603], ["O", 0.9837, 0.413, 0.7364], ["O", 0.601, 0.5797, 0.6928], ["O", 0.185, 0.0729, 0.4739], ["Zr", 0.7853, 0.3565, 0.5263], ["O", 0.9706, 0.0882, 0.3793], ["O", 0.8387, 0.1463, 0.2689], ["Zr", 0.9335, 0.1884, 0.7286], ["Sr", 0.9445, 0.8918, 0.4359], ["O", 0.882, 0.6416, 0.426], ["O", 0.3495, 0.9069, 0.7299], ["Zr", 0.0092, 0.9256, 0.651], ["O", 0.0925, 0.3191, 0.4476], ["O", 0.5916, 0.3801, 0.558], ["O", 0.5131, 0.3137, 0.6523], ["O", 0.3381, 0.2216, 0.5844], ["Zr", 0.1107, 0.4182, 0.5099], ["Zr", 0.4848, 0.1587, 0.581], ["O", 0.3304, 0.5689, 0.7699], ["Zr", 0.6838, 0.5163, 0.6213], ["O", 0.4772, 0.0141, 0.6292], ["Zr", 0.7475, 0.8119, 0.56], ["Zr", 0.8371, 0.5814, 0.3538], ["Zr", 0.3003, 0.8255, 0.6563], ["O", 0.8311, 0.0046, 0.4678], ["O", 0.1624, 0.8162, 0.4548], ["O", 0.4025, 0.4391, 0.3397], ["O", 0.7618, 0.015, 0.5653], ["Zr", 0.1907, 0.52, 0.71], ["O", 0.6066, 0.8177, 0.6205], ["Zr", 0.6918, 0.7997, 0.6885], ["O", 0.044, 0.6302, 0.3578], ["O", 0.597, 0.8119, 0.3265], ["Zr", 0.0614, 0.618, 0.4304], ["Zr", 0.7393, 0.2435, 0.2788], ["Sr", 0.1743, 0.0304, 0.888], ["O", 0.7909, 0.4613, 0.6789], ["Sr", 0.7806, 0.9465, 0.8252], ["Zr", 0.6002, 0.3589, 0.7229], ["O", 0.1976, 0.0732, 0.7082], ["O", 0.413, 0.3525, 0.7428], ["O", 0.7924, 0.7011, 0.5116], ["O", 0.6837, 0.3683, 0.4667], ["O", 0.2864, 0.9993, 0.5452], ["O", 0.9769, 0.9155, 0.5678], ["O", 0.1901, 0.2864, 0.532], ["O", 0.1105, 0.126, 0.6253], ["Zr", 0.6522, 0.2647, 0.3916], ["Zr", 0.9298, 0.5838, 0.7409], ["O", 0.9662, 0.783, 0.7158], ["Zr", 0.3435, 0.9991, 0.4725], ["O", 0.5459, 0.1109, 0.5179], ["O", 0.447, 0.8749, 0.4618], ["O", 0.6346, 0.4702, 0.3893], ["Sr", 0.473, 0.9028, 0.3688], ["Sr", 0.2935, 0.7336, 0.8328], ["O", 0.2421, 0.8543, 0.8928], ["O", 0.9738, 0.3756, 0.5661], ["Zr", 0.2164, 0.1944, 0.7743], ["O", 0.5577, 0.1869, 0.7529], ["O", 0.6003, 0.1326, 0.3324], ["Zr", 0.2868, 0.2645, 0.6595], ["O", 0.4584, 0.466, 0.4767], ["O", 0.9755, 0.4289, 0.2806], ["O", 0.3279, 0.5522, 0.5365], ["O", 0.9723, 0.5186, 0.4957], ["O", 0.7349, 0.5096, 0.7687], ["Sr", 0.2776, 0.2761, 0.4148], ["O", 0.1644, 0.3069, 0.7121], ["O", 0.7874, 0.7209, 0.3329], ["O", 0.4046, 0.653, 0.3946], ["Zr", 0.1533, 0.0896, 0.5459], ["Zr", 0.5615, 0.0081, 0.7565], ["O", 0.5321, 0.5468, 0.8377], ["Sr", 0.8361, 0.9621, 0.3089], ["Zr", 0.4079, 0.4128, 0.5478], ["O", 0.2159, 0.5918, 0.464], ["O", 0.7736, 0.1217, 0.7715], ["H", 0.4374, 0.3921, 0.3194], ["H", 0.6193, 0.2006, 0.1894], ["H", 0.0119, 0.4922, 0.3087], ["H", 0.0274, 0.38, 0.2778], ["H", 0.8817, 0.881, 0.9156], ["H", 0.6096, 0.539, 0.85], ["H", 0.364, 0.3607, 0.8501], ["H", 0.269, 0.8457, 0.9252]]}, "structure_after_r2scan": {"lattice_angstrom": [[11.0, 0.0, 0.0], [-5.5, 9.526, 0.0], [0.0, 0.0, 27.651]], "sites_fractional": [["Mo", 0.121, 0.5856, 0.0515], ["S", 0.7876, 0.2522, 0.9949], ["S", 0.7876, 0.2523, 0.1079], ["Mo", 0.2883, 0.9187, 0.0514], ["S", 0.9542, 0.5853, 0.9949], ["S", 0.9539, 0.585, 0.108], ["Mo", 0.1206, 0.0858, 0.0516], ["S", 0.7872, 0.7518, 0.9951], ["S", 0.7873, 0.7518, 0.1079], ["Mo", 0.2877, 0.4189, 0.0511], ["S", 0.9544, 0.086, 0.9952], ["S", 0.9544, 0.0861, 0.1081], ["Mo", 0.4545, 0.7522, 0.0517], ["S", 0.1208, 0.419, 0.9949], ["S", 0.1213, 0.4191, 0.1079], ["Mo", 0.4541, 0.2521, 0.0512], ["S", 0.1204, 0.9183, 0.9957], ["S", 0.121, 0.9187, 0.1078], ["Mo", 0.6206, 0.585, 0.0513], ["S", 0.2868, 0.2513, 0.9944], ["S", 0.2878, 0.2527, 0.1077], ["Mo", 0.788, 0.9193, 0.0515], ["S", 0.4545, 0.586, 0.9949], ["S", 0.4541, 0.585, 0.1078], ["Mo", 0.6211, 0.0859, 0.0515], ["S", 0.2883, 0.7518, 0.9953], ["S", 0.2878, 0.7523, 0.1081], ["Mo", 0.7873, 0.4187, 0.0514], ["S", 0.4541, 0.0854, 0.9948], ["S", 0.4544, 0.0859, 0.1079], ["Mo", 0.9537, 0.7512, 0.0515], ["S", 0.6206, 0.4188, 0.9947], ["S", 0.6205, 0.4184, 0.1079], ["Mo", 0.9541, 0.2524, 0.0515], ["S", 0.6212, 0.9189, 0.9951], ["S", 0.6213, 0.9194, 0.108], ["Zr", 0.4148, 0.6664, 0.6059], ["Zr", 0.9282, 0.4171, 0.6336], ["O", 0.5825, 0.6172, 0.5815], ["O", 0.8904, 0.9997, 0.6931], ["O", 0.8383, 0.2478, 0.4935], ["O", 0.7145, 0.2558, 0.5975], ["O", 0.8625, 0.2229, 0.6637], ["O", 0.6321, 0.9705, 0.6966], ["O", 0.6459, 0.7208, 0.4279], ["Zr", 0.4439, 0.6997, 0.464], ["O", 0.027, 0.1468, 0.7856], ["O", 0.0792, 0.73, 0.7934], ["O", 0.5375, 0.9298, 0.8199], ["Zr", 0.5202, 0.5883, 0.7682], ["O", 0.3058, 0.7654, 0.5934], ["Zr", 0.6752, 0.0305, 0.4941], ["O", 0.1474, 0.6979, 0.706], ["O", 0.6824, 0.107, 0.4205], ["O", 0.5977, 0.8167, 0.5166], ["Zr", 0.9092, 0.2064, 0.4208], ["Zr", 0.693, 0.0677, 0.6275], ["O", 0.3499, 0.46, 0.6247], ["Zr", 0.6951, 0.5785, 0.4582], ["O", 0.6497, 0.2298, 0.2193], ["O", 0.7985, 0.497, 0.2905], ["O", 0.6605, 0.7932, 0.7619], ["O", 0.2139, 0.0338, 0.8026], ["O", 0.1637, 0.8888, 0.6409], ["O", 0.8121, 0.7687, 0.6326], ["O", 0.4391, 0.1482, 0.4216], ["Zr", 0.1708, 0.9045, 0.7471], ["O", 0.8673, 0.5462, 0.5913], ["O", 0.1294, 0.5011, 0.6444], ["O", 0.295, 0.285, 0.8454], ["Sr", 0.0824, 0.7546, 0.5541], ["O", 0.8747, 0.3742, 0.3969], ["O", 0.3848, 0.7024, 0.6774], ["O", 0.9353, 0.946, 0.8886], ["Zr", 0.5819, 0.6896, 0.3576], ["O", 0.9938, 0.4323, 0.7369], ["O", 0.6098, 0.5986, 0.6949], ["O", 0.1918, 0.0892, 0.4759], ["Zr", 0.7968, 0.3775, 0.5295], ["O", 0.9939, 0.1175, 0.3796], ["O", 0.844, 0.1769, 0.282], ["Zr", 0.9448, 0.2081, 0.7297], ["Sr", 0.9566, 0.9148, 0.4336], ["O", 0.8939, 0.6652, 0.4274], ["O", 0.3634, 0.9307, 0.733], ["Zr", 0.0161, 0.9427, 0.6519], ["O", 0.098, 0.3355, 0.4491], ["O", 0.6014, 0.4001, 0.5616], ["O", 0.5201, 0.3316, 0.6543], ["O", 0.3477, 0.2441, 0.585], ["Zr", 0.122, 0.4399, 0.5107], ["Zr", 0.4943, 0.1802, 0.5831], ["O", 0.3413, 0.5883, 0.7719], ["Zr", 0.6933, 0.536, 0.6228], ["O", 0.4884, 0.0371, 0.6317], ["Zr", 0.755, 0.8294, 0.561], ["Zr", 0.8515, 0.6071, 0.3492], ["Zr", 0.3168, 0.8481, 0.6591], ["O", 0.8421, 0.0266, 0.4665], ["O", 0.1709, 0.8317, 0.4606], ["O", 0.4317, 0.4758, 0.3441], ["O", 0.7702, 0.0348, 0.5656], ["Zr", 0.2026, 0.5405, 0.7115], ["O", 0.6155, 0.8386, 0.6215], ["Zr", 0.6981, 0.8183, 0.6897], ["O", 0.058, 0.6582, 0.3596], ["O", 0.6173, 0.8556, 0.3216], ["Zr", 0.0697, 0.6392, 0.4316], ["Zr", 0.7635, 0.2954, 0.281], ["Sr", 0.1861, 0.0438, 0.8876], ["O", 0.7998, 0.4801, 0.6807], ["Sr", 0.7918, 0.9659, 0.826], ["Zr", 0.6099, 0.3782, 0.7244], ["O", 0.205, 0.093, 0.71], ["O", 0.4229, 0.3712, 0.7449], ["O", 0.7978, 0.7186, 0.5124], ["O", 0.6911, 0.3946, 0.4719], ["O", 0.2946, 0.019, 0.5486], ["O", 0.9858, 0.9328, 0.5698], ["O", 0.2017, 0.3078, 0.5322], ["O", 0.1194, 0.144, 0.6264], ["Zr", 0.6604, 0.2844, 0.404], ["Zr", 0.939, 0.6039, 0.7431], ["O", 0.9721, 0.7985, 0.7165], ["Zr", 0.3519, 0.0145, 0.4764], ["O", 0.5561, 0.1326, 0.5198], ["O", 0.458, 0.8984, 0.4646], ["O", 0.6637, 0.4766, 0.3859], ["Sr", 0.4956, 0.9498, 0.3646], ["Sr", 0.2994, 0.755, 0.8313], ["O", 0.2753, 0.8823, 0.8967], ["O", 0.9831, 0.3911, 0.5678], ["Zr", 0.2275, 0.2125, 0.7756], ["O", 0.5712, 0.2089, 0.7554], ["O", 0.6203, 0.2081, 0.3352], ["Zr", 0.2959, 0.2839, 0.66], ["O", 0.4694, 0.4862, 0.4766], ["O", 0.0099, 0.4461, 0.292], ["O", 0.3378, 0.5747, 0.5374], ["O", 0.9858, 0.5381, 0.4979], ["O", 0.7438, 0.5286, 0.7706], ["Sr", 0.2815, 0.2911, 0.4167], ["O", 0.1746, 0.3278, 0.7133], ["O", 0.8039, 0.759, 0.341], ["O", 0.4263, 0.7067, 0.3921], ["Zr", 0.162, 0.1099, 0.5472], ["Zr", 0.5733, 0.0292, 0.7592], ["O", 0.5499, 0.5616, 0.8386], ["Sr", 0.8642, 0.992, 0.3068], ["Zr", 0.4196, 0.435, 0.5472], ["O", 0.2273, 0.6062, 0.4614], ["O", 0.786, 0.1419, 0.7732], ["H", 0.4827, 0.4297, 0.3336], ["H", 0.612, 0.1315, 0.2122], ["H", 0.0385, 0.5198, 0.3167], ["H", 0.0342, 0.3781, 0.3033], ["H", 0.888, 0.868, 0.9104], ["H", 0.6268, 0.546, 0.8458], ["H", 0.3776, 0.3737, 0.8533], ["H", 0.3747, 0.9347, 0.9039]]}, "definitions": "The barrier for holes is the channel's valence edge less the insulator's, and that for electrons is the insulator's conduction edge less the channel's. By our own rule, the glass's valence edge passes over one filled level for every 20 anions, which in oxides usually puts it 0.2 to 0.7 eV under the highest, and with nitrogen can put it further. Its conduction edge passes over up to as many empty levels that are spread over fewer than ten atoms.", "run_times": ["r²SCAN and HSE06 on the channel in our DFT code, 2 runs (3 to 12 atoms): 8 to 30 s each on 16 vCPUs (AMD EPYC, Intel Xeon).", "melt, quench and vibrations of the glass with PET-MAD, 6 runs (98 atoms): 1,783 to 4,442 s each on 4 vCPUs (AMD EPYC).", "r²SCAN relaxation of the glass in our DFT code, 6 runs (98 atoms): 86 to 854 s each on 16 vCPUs (AMD EPYC).", "levels of the glass in our DFT code, once with HSE06 and twice with dielectric-dependent PBE0, 6 runs (98 atoms): 192 to 297 s each on 16 vCPUs (AMD EPYC, Intel Xeon).", "melt and quench of the film with PET-MAD, 16 runs (124 atoms): 1,060 to 4,736 s each on 4 vCPUs (AMD EPYC, Intel Xeon).", "relaxation of the sheet on the film with PET-MAD and D3, 16 runs (160 atoms): 455 to 1,430 s each on 4 vCPUs (AMD EPYC, Intel Xeon).", "r²SCAN+rVV10 relaxation of the stack in our DFT code, 16 runs (160 atoms): 55 to 274 s each on 16 vCPUs (AMD EPYC, Intel Xeon)."]}